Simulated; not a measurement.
{"formula": "PbPa2F11", "space_group": "Ibam", "property": "orbital make-up of the electronic states", "method": {"name": "r²SCAN, with Löwdin's projections of the states", "program": "our DFT code", "known_error": "In our tests on 61 crystals, our DFT code and VASP agreed within 0.05 eV on a centre and 1 point on a share nine times in ten, but another choice of orbitals often changes a share by 10 to 60% of itself, and typically moves a centre by 0.1 eV, or by 0.3 for an early metal's d and 0.7 for a metal's p."}, "notes": ["Our DFT code projects the states on free atoms' orbitals, made orthogonal by Löwdin's method, and our own script averages over energy, so counts and shares are approximate.", "A shell's centre is the mean energy of the middle 80% of its filled states, over all its element's atoms, and its marks are the means around their 10% and 90% points. Its count includes its share of the bonds, so a formally empty shell has one too.", "What a shell has below the lowest energy that is counted, as in the 2s bands of N, O and F, is left out, so its count can be short.", "Energies are from the Fermi level, and states are counted down to −12 eV, or −17 for Pb 6s. A shell may have gaps between its marks, so its centre is a mean and needn't be a level. Weight in a distant band can pull a mark far out, and the centre too.", "In reality the 5f states of Pa are much changed by spin–orbit coupling and by correlation, which are left out, so their figures are only a rough guide.", "Densities of states are of both spins, and are converged to about 5%, except beside narrow peaks and in dips. Those at the Fermi level are averaged over about 0.1 eV, so beside a steep edge they take in its tail.", "The rest of the states lies in shells that aren't named, such as most elements' outer s, or in no orbital, as between the atoms. Most metals' empty p shells aren't projected on, so their neighbours' counts and shares take in part of that weight.", "The d shell of Pa is wide enough to take in part of the neighbours' states, so its weight in the filled states and at the Fermi level can be too high.", "These states are calculated without spin–orbit coupling, which would split Pb 6p.", "The remaining notes are on the crystal's structure and ground state.", "Few compounds of Pa have been made, so a missing competing phase is likelier than usual.", "A partly filled 5f shell has several states in r²SCAN, and a calculation can end in one that is up to 0.1 eV per atom above the lowest, with another gap and another ranking of the magnetic orders.", "r²SCAN can give a metal moments that are too large, or that the real one lacks, and can choose the wrong order."], "caution": "The crystal's structure or ground state is in some doubt; see the notes after the results.", "values": {"filled_shells": {"Pb 6s": {"electrons_per_atom": 1.9, "centre_eV": -7.4, "lower_mark_eV": -9.6, "upper_mark_eV": -3.9}, "Pb 6p": {"electrons_per_atom": 0.6, "centre_eV": -7.05, "lower_mark_eV": -7.8, "upper_mark_eV": -5.8}, "Pa 6d": {"electrons_per_atom": 1.2, "centre_eV": -7.11, "lower_mark_eV": -8.0, "upper_mark_eV": -6.0}, "Pa 5f": {"electrons_per_atom": 1.5, "centre_eV": -4.25, "lower_mark_eV": -7.0, "upper_mark_eV": 0.0}, "F 2p": {"electrons_per_atom": 5.4, "centre_eV": -6.15, "lower_mark_eV": -7.6, "upper_mark_eV": -5.2}}, "states_at_the_fermi_level_per_eV_per_atom": 0.56, "mean_states_per_eV_per_atom_in_ranges_from_the_fermi_level": {"−1.5 to 0 eV": 0.048, "−0.3 to 0 eV": 0.24, "0 to 0.3 eV": 0.24, "0 to 1.5 eV": 0.91}, "shares_at_the_fermi_level_percent": {"Pa 5f": 96, "F 2p": 2, "the rest": 1}, "states_at_the_fermi_level_per_eV_per_atom_of_its_element": {"Pb 6s": 0.0, "Pb 6p": 0.001, "Pa 6d": 0.016, "Pa 5f": 3.79, "F 2p": 0.013}}, "structure": {"cell": {"a": 8.542, "b": 10.661, "c": 11.596}, "sites": [["Pb", "4a", 0, 0, 0.25], ["Pa", "8j", 0.1457, 0.3189, 0], ["F", "4d", 0.5, 0, 0], ["F", "8j", 0.1297, 0.7157, 0], ["F", "16k", 0.0962, 0.1877, 0.1354], ["F", "16k", 0.2346, 0.0749, 0.3702]], "relaxed_in": "r²SCAN", "starting_structure": "a calculated one from the Alexandria database"}, "ground_state": {"method": "r²SCAN", "program": "our DFT code", "energy_above_hull_meV_per_atom": 25, "magnetic_order": "ferromagnetic", "kind_of_order_is_decided_in_this_method": false}, "notes_on_the_results": {"notes": ["Within 1.5 eV of the Fermi level the density of states, per eV and atom and averaged over about 0.1 eV, is highest (2.62) at +1.25 eV. Unaveraged, it is under 0.002, as in a gap or a very light band, from about −3.62 to −0.12 eV.", "The remaining notes are on the crystal's structure and ground state.", "The ground state's moments on protactinium are the spins alone, without the orbital moments that spin–orbit coupling brings. The real moments on protactinium, and their order, may be quite different, or they may vanish.", "The magnetic order is undecided, since the lowest states are too close to rank with confidence.", "The ground state's Fermi level lies less than 0.1 eV above a gap of about 3.5 eV, with 2 electrons between them for every 28 atoms, and less than 0.1 eV below a gap of about 0.7 eV, with 2 holes between them for every 28 atoms. r²SCAN puts the filled 5f levels of protactinium too high and the empty ones too low, which can close a gap, and then makes its magnetic order unreliable. Such salts are usually insulators, so the real crystal may well have a gap."]}, "run_times": {"this_property": ["Our DFT code, r²SCAN single point with density of states (28 atoms, 5×5×5 k-mesh, 10×10×10 k-mesh for the density of states, spin-polarised): 4.5 min on 16 vCPUs (Intel Xeon)."]}}